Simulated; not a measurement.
{"material": "amorphous Zr₄₆Zn₃₀Hf₁₄Ta₁₀ oxide", "nominal_atomic_percent": {"Hf": 5.09, "O": 63.64, "Ta": 3.64, "Zn": 10.91, "Zr": 16.73}, "how_its_cells_were_made": "The learned potential PET-MAD-S 1.6 cooled 6 melts of about 101 atoms (starting temperature 3300 to 4100 K) at 72 to 91 K/ps, with its pressure corrected to DFT's, to 45% of their starting temperature, and then to 300 K in a few ps. VASP, in r²SCAN+rVV10 without spin, then relaxed each glass's atoms and volume at 0 K. Springs kept the hot anions from pairing. So fast a quench leaves more disorder than a real glass has, and the composition may really crystallise or unmix.", "cell": "Number 5 of 6. One cell's values scatter about the glass's.", "atoms_in_the_cell": {"Hf": 6, "O": 62, "Ta": 2, "Zn": 11, "Zr": 17}, "structure": {"method": "A learned potential's quench, last relaxed in r²SCAN+rVV10 by our DFT code.", "cubic_cell_side_angstrom": 10.587, "positions_angstrom": {"Hf": [[8.98, 2.66, 7.88], [2.13, 0.83, 2.76], [9.24, 9.04, 3.04], [8.67, 6.59, 6.76], [9.57, 7.82, 9.55], [6.27, 4.11, 6.39]], "O": [[3.03, 2.4, 9.77], [2.18, 4.88, 9.33], [7.47, 5.51, 5.26], [7.99, 4.71, 7.54], [8.3, 5.62, 0.56], [7.18, 7.82, 6.2], [8.26, 0.18, 9.78], [6.34, 2.84, 1.68], [7.08, 9.06, 3.1], [3.73, 10.37, 8.94], [8.84, 1.28, 1.45], [8.08, 3.11, 9.7], [6.25, 0.31, 5.75], [2.84, 7.65, 10.1], [5.83, 10.58, 0.87], [4.58, 3.22, 7.38], [10.37, 1.66, 9.24], [3.41, 2.32, 4.17], [9.34, 4.11, 3.04], [5.36, 5.89, 7.26], [10.37, 5.63, 5.86], [0.29, 7.6, 2.67], [1.51, 9.78, 6.96], [0.58, 9.23, 9.8], [2.3, 4.78, 6.34], [2.06, 7.03, 7.43], [0.2, 6.87, 0.27], [0.23, 9.93, 1.94], [9.5, 8.67, 7.6], [6.33, 9.85, 8.2], [3.86, 10.07, 3.79], [9.08, 3.0, 5.62], [1.02, 2.56, 3.22], [5.5, 5.03, 10.2], [1.36, 2.5, 5.94], [7.78, 7.07, 8.72], [9.87, 8.31, 4.99], [3.74, 1.86, 1.87], [4.91, 7.3, 4.65], [6.24, 5.1, 3.02], [6.97, 2.35, 7.28], [5.53, 1.77, 9.56], [2.88, 7.2, 2.0], [3.64, 1.09, 6.48], [2.77, 10.03, 1.22], [4.43, 4.46, 5.12], [1.1, 1.51, 0.84], [5.55, 7.82, 10.04], [8.68, 8.7, 0.77], [9.08, 0.06, 4.28], [3.79, 4.66, 1.82], [5.55, 7.36, 1.93], [9.19, 0.8, 6.95], [10.15, 6.31, 8.36], [6.39, 2.86, 4.64], [4.14, 8.31, 7.17], [2.46, 7.69, 4.93], [8.58, 6.94, 3.03], [1.01, 5.22, 3.53], [0.45, 4.15, 0.91], [0.15, 3.76, 8.06], [1.25, 10.56, 4.43]], "Ta": [[3.2, 2.92, 5.93], [1.18, 5.39, 7.87]], "Zn": [[10.06, 2.6, 2.0], [2.86, 10.15, 5.52], [5.75, 10.07, 4.17], [3.71, 8.19, 3.38], [8.2, 10.07, 7.96], [1.99, 4.18, 2.19], [7.74, 4.0, 3.91], [7.83, 1.35, 5.22], [6.73, 4.72, 1.2], [7.49, 5.1, 9.4], [4.53, 3.59, 9.37]], "Zr": [[4.22, 6.52, 0.56], [1.51, 8.35, 1.07], [0.16, 3.69, 4.82], [6.61, 8.78, 0.91], [1.15, 3.01, 9.93], [0.75, 6.94, 4.53], [5.38, 0.95, 7.53], [2.53, 8.87, 8.42], [7.2, 1.67, 0.22], [3.76, 6.43, 6.1], [5.99, 7.89, 7.91], [6.7, 6.9, 3.89], [9.85, 5.81, 1.79], [3.97, 0.78, 0.14], [4.85, 3.37, 3.04], [10.11, 0.28, 0.15], [10.39, 10.12, 5.89]]}}, "density": {"method": "The volume that VASP's r²SCAN+rVV10 gave after the learned potential's quench.", "known_error": "It was 4% from the measured density (root mean square) in 45 oxide glasses and dense films.", "g_per_cm3": 6.57}, "thermal_conductivity": {"method": "Calculated by the harmonic theory of Allen and Feldman, in r²SCAN+rVV10 without spin, by our plane-wave PAW DFT code. That relaxed the cell's atoms again at its volume, to 0.003 eV/Å, and found its force constants by perturbation theory, at 500 eV and Γ. They were interpolated to 4×4×4 wavevectors, with the long-ranged forces of the Born charges. A mode's diffusivity sums its couplings to the others by the heat flux, and we gave that sum's delta function a Gaussian's standard deviation of 1.1 meV, which is four spacings of the lower half of the modes. The modes have Bose–Einstein statistics, and the structure is frozen at every temperature. Anharmonicity, the long free paths of sound waves, any electrons' heat and a film's interfaces are left out.", "known_error": "It usually reads low, and it failed its check on films. For about 55 bulk oxide glasses at room temperature, it gave a median 0.8 of the measured value, and 0.65 to 1.1 for eight in ten. About a quarter of those were measured as diffusivities, which we multiplied by our own heat capacities. For 19 oxide and nitride films the median was 0.8 too, but that range was 0.5 to 1.6, and it predicted the changes between one laboratory's films no better than assuming none. In–Zn and In–Ga–Zn oxides read 0.45 to 0.75, and no oxide of Hf or Zr could be checked. Other temperatures are nearly unchecked, and the cold values can be much lower still, as Si₃N₄'s was at 100 K.", "at_300_k_w_per_m_k": 0.948, "along_x_y_and_z_at_300_k_w_per_m_k": [1.0, 0.923, 0.92], "by_temperature_w_per_m_k": {"100 K": 0.459, "150 K": 0.648, "200 K": 0.785, "250 K": 0.881, "300 K": 0.948, "400 K": 1.03, "500 K": 1.07, "600 K": 1.1}}, "dielectric_response": {"method": "Perturbation theory in r²SCAN+rVV10 by our DFT code, on a shifted 2×2×2 mesh, with the ions' part from the harmonic modes at Γ. One soft mode can dominate that part in a cell.", "known_error": "These weren't themselves checked against measurements. In 356 oxide cells both constants were a median 2% above those of a method in VASP, whose static constant erred by about 25% against measured oxides. That one was 1.6 to 1.8 times too high for five of nine films with much La or Zr, and only 0.4 to 0.6 of the four highest measured constants, those of Nb₂O₅, SrTa₂O₆, LaLuO₃ and a bismuth borate.", "electronic_dielectric_constant": 4.55, "static_dielectric_constant": 21.6, "mean_born_charges_e": {"Hf": 5.11, "O": -2.48, "Ta": 5.69, "Zn": 2.19, "Zr": 5.15}}, "run_times": ["r²SCAN+rVV10 relaxation, perturbation theory with a field and Allen–Feldman sums in our DFT code (98 atoms): 557 s on 16 vCPUs (AMD EPYC)."]}